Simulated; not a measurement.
{"formula": "Na4TbY3Te8", "space_group": "R-3m", "property": "band gap", "method": {"name": "HSE06, without phonons or spin–orbit coupling, but for the values that name the coupling", "program": "our DFT code", "known_error": "In our tests on six semiconductors with 4f electrons in the core, HSE06's gap was narrower than the measured one, mostly an edge of absorption, by 0.35 eV on average and by up to 0.6."}, "notes": ["Whether the gap is direct is left open, since the calculated cell is nearly 4 copies of a smaller one, whose bands it folds together.", "Real 4f levels can lie within the gap, and absorb light below it.", "The remaining notes are on the crystal's structure and ground state.", "Tb is calculated as trivalent, with its 4f electrons held in the core, so their moment and levels are left out. Its PAW file is pslibrary's, regenerated with an added f projector that was set by agreement with VASP.", "The ground state's values with spin–orbit coupling are our DFT code's without it, plus the changes that VASP finds in r²SCAN, since our DFT code can't add it with our PAW files that hold 4f electrons in the core."], "caution": "The crystal's structure or ground state is in some doubt; see the notes after the results.", "values": {"band_gap_eV": 1.81, "gap_type": null, "least_direct_gap_eV": null, "band_gap_with_spin_orbit_eV": 1.51}, "structure": {"cell": {"a": 8.796, "c": 22.287}, "sites": [["Na", "3a", 0, 0, 0], ["Na", "9e", 0.5, 0, 0], ["Tb", "3b", 0, 0, 0.5], ["Y", "9d", 0.5, 0, 0.5], ["Te", "6c", 0, 0, 0.2453], ["Te", "18h", 0.1665, 0.8335, 0.088]], "relaxed_in": "r²SCAN+rVV10", "starting_structure": "a calculated one from the Alexandria database"}, "ground_state": {"method": "r²SCAN+rVV10", "program": "our DFT code", "energy_above_hull_meV_per_atom": 0, "band_gap_eV": 1.46, "band_gap_with_spin_orbit_eV": 1.16, "magnetic_order_without_4f_moments": "none"}, "notes_on_the_results": {"notes": ["The gap with spin–orbit coupling is HSE06's, less the 0.30 eV that the coupling takes from the gap in VASP's r²SCAN on this structure. That is only an estimate, and may be too wide, since VASP's band edges weren't searched for. The coupling can't be added in our DFT code, since our PAW files with 4f electrons in the core are only scalar-relativistic.", "The remaining notes are on the crystal's structure and ground state.", "The ground state's band edges weren't searched for again with spin–orbit coupling, so its gap with that may be too wide."]}, "run_times": {"this_property": ["Our DFT code, HSE06 single point with band energies (16 atoms, 3×3×3 k-mesh, bands at 2 k-points): 2.4 min on 16 vCPUs (Intel Xeon)."]}}